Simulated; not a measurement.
{"formula": "CaCu6In6", "space_group": "Immm", "property": "orbital make-up of the electronic states", "method": {"name": "r²SCAN, with Löwdin's projections of the states", "program": "our DFT code", "known_error": "In our tests on 61 crystals, our DFT code and VASP agreed within 0.05 eV on a centre and 1 point on a share nine times in ten, but another choice of orbitals often changes a share by 10 to 60% of itself, and typically moves a centre by 0.1 eV, or by 0.3 for an early metal's d and 0.7 for a metal's p."}, "notes": ["Our DFT code projects the states on free atoms' orbitals, made orthogonal by Löwdin's method, and our own script averages over energy, so counts and shares are approximate.", "A shell's centre is the mean energy of the middle 80% of its filled states, over all its element's atoms, and its marks are the means around their 10% and 90% points. Its count includes its share of the bonds, so a formally empty shell has one too.", "Energies are from the Fermi level, and states are counted down to −12 eV, or −17 for In 5s and In 5p. A shell may have gaps between its marks, so its centre is a mean and needn't be a level. Weight in a distant band can pull a mark far out, and the centre too.", "Densities of states are of both spins, and are converged to about 5%, except beside narrow peaks and in dips. Those at the Fermi level are averaged over about 0.1 eV, so beside a steep edge they take in its tail.", "The rest of the states lies in shells that aren't named, such as most elements' outer s, or in no orbital, as between the atoms. Most metals' empty p shells aren't projected on, so their neighbours' counts and shares take in part of that weight.", "The empty d shell of Ca is projected on for the shares, and not for the counts.", "The d shell of Ca is wide enough to take in part of the neighbours' states, so its weight at the Fermi level can be too high.", "These states are calculated without spin–orbit coupling, which would split In 5p."], "structure": {"cell": {"a": 5.391, "b": 9.16, "c": 9.232}, "sites": [["Ca", "2a", 0, 0, 0], ["Cu", "4h", 0, 0.2619, 0.5], ["Cu", "8k", 0.25, 0.25, 0.25], ["In", "4g", 0, 0.3372, 0], ["In", "4i", 0, 0, 0.3419], ["In", "4j", 0.5, 0, 0.1824]], "relaxed_in": "r²SCAN", "starting_structure": "a calculated one from the Materials Project"}, "values": {"filled_shells": {"Cu 3d": {"electrons_per_atom": 9.7, "centre_eV": -3.25, "lower_mark_eV": -4.2, "upper_mark_eV": -2.4}, "In 5s": {"electrons_per_atom": 1.2, "centre_eV": -5.72, "lower_mark_eV": -9.2, "upper_mark_eV": -1.5}, "In 5p": {"electrons_per_atom": 2.4, "centre_eV": -3.42, "lower_mark_eV": -7.7, "upper_mark_eV": -0.6}}, "states_at_the_fermi_level_per_eV_per_atom": 0.3, "mean_states_per_eV_per_atom_in_ranges_from_the_fermi_level": {"−1.5 to 0 eV": 0.38, "−0.3 to 0 eV": 0.31, "0 to 0.3 eV": 0.26, "0 to 1.5 eV": 0.25}, "shares_at_the_fermi_level_percent": {"In 5p": 51, "Cu 3d": 14, "Ca 3d": 12, "In 5s": 9, "the rest": 14}, "states_at_the_fermi_level_per_eV_per_atom_of_its_element": {"Ca 3d": 0.48, "Cu 3d": 0.088, "In 5s": 0.057, "In 5p": 0.33}}, "ground_state": {"method": "r²SCAN", "program": "our DFT code", "energy_above_hull_meV_per_atom": 15, "magnetic_order": "none"}, "notes_on_the_results": {"notes": ["Within 1.5 eV of the Fermi level the density of states, per eV and atom and averaged over about 0.1 eV, is highest (0.53) at the lower end of that range. Within 1.5 eV of the Fermi level it is lowest (0.22) at +1.10 eV."]}, "run_times": {"this_property": ["Our DFT code, r²SCAN single point with density of states, 2 runs (13 atoms, 8×8×8 k-mesh, 14×14×14 k-mesh for the density of states): 64 to 76 s each on 16 vCPUs (AMD EPYC).", "Of these, the runs added for the analysis of the shells (methods run: r²SCAN) used 20 vCPU-minutes.", "Of these, the runs added for the analysis of the Fermi level (methods run: r²SCAN) used 17 vCPU-minutes.", "A calculation may also rest on runs that weren't added for it."]}}